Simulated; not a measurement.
{"material": "Nb5Pd4As4", "space_group": "I4/m (87)", "method": "Plane-wave PAW DFT in our DFT code, on a perfect, fully ordered crystal, which may really be disordered, or stable only at another pressure or temperature. The main method, r²SCAN, relaxed it at 0 K within its space group, and searched its primitive cell for a lower electronic or magnetic state. Its Fermi surface is in r²SCAN, PBEsol, LAK (the meta-GGA of Lebeda, Aschebrock and Kümmel), HSE06 and r²SCAN with spin–orbit coupling, all from that structure and any moments, with no further search. Spin–orbit coupling is left out unless it's named. The interpolated bands were cut into sheets at a row of energies, for a thermal mean at 295 K, and Chambers's formula was summed over the electrons' semiclassical orbits on them, without magnetic breakdown. Except in any section on phonons, the scattering isn't calculated. Every state is assumed to have either the same mean free path λ or the same relaxation time, whose size then cancels from the weak-field Hall coefficient. In r²SCAN with spin–orbit coupling the sheets are the program's coarser ones, since the run with the usual ones failed. The Hall tensors for assumed scattering in r²SCAN with spin–orbit coupling, at 295 K, and any bands' parts of them, come instead from further runs, in which our own code summed the weak-field limit of Chambers's formula over the sheets' triangles, with no orbits. Those sheets were cut at the usual accuracy.", "definitions": "The Hall tensor R is that of E = (R B) × J, and is negative for electrons. Its mean is a third of its trace. The Hall density is 1/|eR|, from that mean, and counts the carriers only for a single round pocket. ρλ is the resistivity times an equal path, and its mean is that of the mean conductivity. The Hall mobility is the size of the mean R over the mean resistivity, so in an anisotropic metal it mixes directions. It's left out where the anisotropy is extreme, or puts it above the mobility for every choice of axes. The ballistic conductance is per area of the named plane. x lies along a, y in the plane of a and b, and z at right angles to both.", "tests": "Our tests, as shares of a Hall tensor's largest component (or of 0.5e-10 m³/C, if that is more), for assumed scattering: in the main method, finer meshes and sheets moved about 4,000 metals' tensors at 0 K by a median 0.3%, about one in 100 by over 10%, and the worst by 56%. Our own sum over the triangles stands in for the orbits where the usual sheets failed, where ρλ differs over tenfold between directions, or where the tensors at 0 and 295 K lie very far apart. In PBEsol, VASP with BoltzTraP2 repeated 131 cells of up to 8 atoms within a median 2.5% for equal paths and 5% for equal times, though a tenth were over about 20% off, and the worst 73%. The finer settings moved the mean transverse magnetoresistance at 100 T nm by a median 0.3% of itself and up to 20%, where it's over 0.001%. HSE06's k-mesh is twice as coarse as the others', and neither it nor the phonons' meshes were tested.", "lab_check": "Our Hall coefficients missed their lab check, which was fixed beforehand for equal paths. In 15 nonmagnetic compounds at room temperature, two of them silicides and none an aluminide, the main method's differed from the measured ones by a median 59%, with one sign wrong, and 5 of 14 elements' signs were wrong too. For equal times the compounds' differed by 57%, with no sign wrong. With the phonons' own scattering they differed by 39%, with no sign wrong, in the 14 that gave a value. Most of the measurements are of films or were read off figures, and three doubtful ones were left out. Other studies of three of our worst misses, which we looked for only afterwards, differ from those used by up to tenfold and lie nearer to ours, so these figures may overstate our errors up to twofold.", "with_the_phonons'_scattering": "Its phonons weren't calculated, so its stability is unchecked too.", "Hall_coefficient_at_295_K_for_assumed_scattering_1e-10_m3_C": {"r²SCAN": {"equal_mean_free_paths": {"field along a": 2.09, "field along c": 7.15, "mean": 3.78}, "equal_relaxation_times": {"field along a": 1.48, "field along c": 13.3, "mean": 5.41}}, "PBEsol": {"equal_mean_free_paths": {"field along a": 1.8, "field along c": 4.66, "mean": 2.76}, "equal_relaxation_times": {"field along a": 1.26, "field along c": 10.6, "mean": 4.37}}, "LAK": {"equal_mean_free_paths": {"field along a": 2.33, "field along c": 9.37, "mean": 4.67}, "equal_relaxation_times": {"field along a": 1.85, "field along c": 16.1, "mean": 6.59}}, "HSE06": {"equal_mean_free_paths": {"field along a": 1.84, "field along c": 10.4, "mean": 4.68}, "equal_relaxation_times": {"field along a": 1.15, "field along c": 15.8, "mean": 6.03}}, "r²SCAN with spin–orbit coupling": {"equal_mean_free_paths": {"field along a": 2.01, "field along c": 7.02, "mean": 3.68}, "equal_relaxation_times": {"field along a": 1.29, "field along c": 13.3, "mean": 5.31}}}, "its_mean_for_equal_paths": {"sign": "All 5 methods with a value have it positive, though they share that assumption.", "range_across_methods_1e-10_m3_C": 1.92, "as_percent_of_their_mean_size": 49.0}, "from_that_mean": {"r²SCAN": {"sign": "as of holes", "Hall_density_1e22_per_cm3": 1.65, "Hall_density_per_atom": 0.267, "Hall_mobility_for_each_nm_of_path_cm2_V_s": 1.46}, "PBEsol": {"sign": "as of holes", "Hall_density_1e22_per_cm3": 2.26, "Hall_density_per_atom": 0.366, "Hall_mobility_for_each_nm_of_path_cm2_V_s": 1.09}, "LAK": {"sign": "as of holes", "Hall_density_1e22_per_cm3": 1.34, "Hall_density_per_atom": 0.216, "Hall_mobility_for_each_nm_of_path_cm2_V_s": 1.81}, "HSE06": {"sign": "as of holes", "Hall_density_1e22_per_cm3": 1.33, "Hall_density_per_atom": 0.216, "Hall_mobility_for_each_nm_of_path_cm2_V_s": 1.8}, "r²SCAN with spin–orbit coupling": {"sign": "as of holes", "Hall_density_1e22_per_cm3": 1.7, "Hall_density_per_atom": 0.275, "Hall_mobility_for_each_nm_of_path_cm2_V_s": 1.42}}, "by_band_in_r²SCAN_for_equal_paths": {"about": "The bands near the Fermi level, upwards in energy, but for those with next to no part. Two that a screw axis sticks together on a face of the zone count as one.", "bands": [{"percent_of_the_conductivity": 8.6, "part_of_the_mean_Hall_coefficient_1e-10_m3_C": 4.99}, {"percent_of_the_conductivity": 89.3, "part_of_the_mean_Hall_coefficient_1e-10_m3_C": 0.187}, {"percent_of_the_conductivity": 1.9, "part_of_the_mean_Hall_coefficient_1e-10_m3_C": -1.31}, {"percent_of_the_conductivity": 0.1, "part_of_the_mean_Hall_coefficient_1e-10_m3_C": -0.088}]}, "magnetoresistance": {"about": "The rise of the resistivity in a field, in % and to no finer than 0.001, for equal paths. It depends only on the field times the path. A mean is over fields and currents along x, y and z. These values have no lab check.", "transverse_mean": {"r²SCAN": {"100 T nm": 2.2, "1000 T nm": 63.0}, "PBEsol": {"100 T nm": 2.3, "1000 T nm": 66.0}, "LAK": {"100 T nm": 2.2, "1000 T nm": 63.0}, "HSE06": {"100 T nm": 2.1, "1000 T nm": 63.0}, "r²SCAN with spin–orbit coupling": {"100 T nm": 2.1, "1000 T nm": 63.0}}, "longitudinal_mean": {"r²SCAN": {"100 T nm": 0.86, "1000 T nm": 20.0}, "PBEsol": {"100 T nm": 0.89, "1000 T nm": 20.0}, "LAK": {"100 T nm": 0.86, "1000 T nm": 20.0}, "HSE06": {"100 T nm": 0.88, "1000 T nm": 20.0}, "r²SCAN with spin–orbit coupling": {"100 T nm": 0.83, "1000 T nm": 19.0}}, "in_r²SCAN_at_100_T_nm": {"field along x": {"current along x": 1.1, "current along y": 2.3, "current along z": 1.1}, "field along y": {"current along x": 2.3, "current along y": 1.1, "current along z": 1.1}, "field along z": {"current along x": 3.1, "current along y": 3.1, "current along z": 0.46}}}, "Fermi_surface": {"r²SCAN": {"rho_lambda_1e-16_ohm_m2": {"along a": 28.8, "along c": 21.4, "mean": 25.8}, "mean_speed_1e5_m_s": 3.12, "ballistic_conductance_1e15_S_m2": {"(001)": 0.326, "(100)": 0.273, "(110)": 0.271, "(101)": 0.322, "(111)": 0.316}}, "PBEsol": {"rho_lambda_1e-16_ohm_m2": {"along a": 27.7, "along c": 21.3, "mean": 25.2}, "mean_speed_1e5_m_s": 2.91, "ballistic_conductance_1e15_S_m2": {"(001)": 0.331, "(100)": 0.283, "(110)": 0.28, "(101)": 0.326, "(111)": 0.321}}, "LAK": {"rho_lambda_1e-16_ohm_m2": {"along a": 28.6, "along c": 21.5, "mean": 25.8}, "mean_speed_1e5_m_s": 3.15, "ballistic_conductance_1e15_S_m2": {"(001)": 0.324, "(100)": 0.274, "(110)": 0.273, "(101)": 0.321, "(111)": 0.316}}, "HSE06": {"rho_lambda_1e-16_ohm_m2": {"along a": 30.9, "along c": 19.7, "mean": 26.0}, "mean_speed_1e5_m_s": 3.84, "ballistic_conductance_1e15_S_m2": {"(001)": 0.343, "(100)": 0.26, "(110)": 0.26, "(101)": 0.336, "(111)": 0.328}}, "r²SCAN with spin–orbit coupling": {"rho_lambda_1e-16_ohm_m2": {"along a": 29.0, "along c": 21.5, "mean": 26.0}, "mean_speed_1e5_m_s": 3.06, "ballistic_conductance_1e15_S_m2": {"(001)": 0.324, "(100)": 0.271, "(110)": 0.269, "(101)": 0.32, "(111)": 0.315}}}, "at_0_K": {"Hall_coefficient_1e-10_m3_C": {"r²SCAN": {"equal_mean_free_paths": {"field along a": 3.92, "field along c": 10.3, "mean": 6.04}, "equal_relaxation_times": {"field along a": 1.57, "field along c": 15.9, "mean": 6.34}}}, "largest_change_of_a_component_with_finer_meshes_and_sheets_in_r²SCAN": {"equal_mean_free_paths": {"1e-10_m3_C": 0.022, "percent_of_the_largest_component": 0.2}, "equal_relaxation_times": {"1e-10_m3_C": 0.012, "percent_of_the_largest_component": 0.1}}}, "copper_calculated_likewise": {"Hall_coefficient_at_295_K_1e-10_m3_C": {"with_the_phonons'_scattering": {"r²SCAN": -0.399, "PBEsol": -0.389, "RPBE": -0.477}, "equal_mean_free_paths": {"r²SCAN": -0.357, "PBEsol": -0.358, "LAK": -0.35, "HSE06": -0.375}, "equal_relaxation_times": {"r²SCAN": -0.452, "PBEsol": -0.453, "LAK": -0.444, "HSE06": -0.472}}, "transverse_magnetoresistance_at_100_T_nm_percent": {"r²SCAN": 0.027, "PBEsol": 0.027, "LAK": 0.027, "HSE06": 0.028}}, "structure_in_r²SCAN": {"conventional_cell": {"lengths_A": [10.5488, 10.5488, 3.7796], "angles_deg": [90.0, 90.0, 90.0]}, "primitive_vectors_A": [[-5.2744, 5.2744, 1.8898], [5.2744, -5.2744, 1.8898], [5.2744, 5.2744, -1.8898]], "fractional_sites": [["Nb", 0.0, 0.0, 0.0], ["Nb", 0.382, 0.3119, 0.6939], ["Nb", 0.618, 0.6881, 0.3061], ["Nb", 0.3119, 0.618, 0.9299], ["Nb", 0.6881, 0.382, 0.0701], ["Pd", 0.5963, 0.1111, 0.7074], ["Pd", 0.4037, 0.8889, 0.2926], ["Pd", 0.1111, 0.4037, 0.5148], ["Pd", 0.8889, 0.5963, 0.4852], ["As", 0.2444, 0.066, 0.3104], ["As", 0.7556, 0.934, 0.6896], ["As", 0.066, 0.7556, 0.8215], ["As", 0.934, 0.2444, 0.1785]]}, "run_times": ["relaxation of the crystal in our DFT code, with no result as it ran out of memory: 590 s on 32 vCPUs (AMD EPYC).", "relaxation of the crystal in our DFT code, with no result as it ran out of memory: 1,217 s on 60 vCPUs (Intel Xeon).", "r²SCAN relaxation of the crystal, with a search for lower electronic states, in our DFT code (13 atoms): 139 s on 32 vCPUs (AMD EPYC).", "r²SCAN Fermi sheets at 295 K, with their orbits in a magnetic field, in our DFT code (13 atoms): 441 s on 16 vCPUs (AMD EPYC).", "r²SCAN Fermi sheets at 0 K, with their orbits in a magnetic field, in our DFT code, 2 runs (13 atoms): 121 to 337 s each on 16 vCPUs (Intel Xeon).", "PBEsol Fermi sheets at 295 K, with their orbits in a magnetic field, in our DFT code (13 atoms): 229 s on 16 vCPUs (AMD EPYC).", "LAK Fermi sheets at 295 K, with their orbits in a magnetic field, in our DFT code (13 atoms): 315 s on 16 vCPUs (AMD EPYC).", "HSE06 Fermi sheets at 295 K, with their orbits in a magnetic field, in our DFT code (13 atoms): 786 s on 16 vCPUs (AMD EPYC).", "r²SCAN with spin–orbit coupling Fermi sheets at 295 K, with their orbits in a magnetic field, in our DFT code, in which at least one calculation stopped for want of memory, 2 runs: 276 to 283 s each on 16 vCPUs (AMD EPYC, Intel Xeon).", "r²SCAN with spin–orbit coupling Fermi sheets at 295 K, with their orbits in a magnetic field, in our DFT code (13 atoms): 260 s on 32 vCPUs (Intel Xeon).", "r²SCAN with spin–orbit coupling Fermi sheets at 295 K, for the sum over their triangles, in our DFT code, in which at least one calculation stopped for want of memory, 2 runs: 358 to 496 s each on 16 vCPUs (Intel Xeon).", "r²SCAN with spin–orbit coupling Fermi sheets at 295 K, for the sum over their triangles, in our DFT code, 2 runs (13 atoms): 484 to 975 s each on 32 vCPUs (AMD EPYC, Intel Xeon)."]}